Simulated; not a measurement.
{"formula": "Pb3Ti2O7", "space_group": "I4/mmm", "property": "Seebeck coefficient against doping and temperature", "of": {"carriers": "holes"}, "method": {"name": "Boltzmann equation at a constant relaxation time, on r²SCAN's bands with spin–orbit coupling", "program": "The DFT code and BoltzTraP2 26.3.1", "known_error": "In our only tests with gaps over 1 eV in r²SCAN, on three oxides and TiCoSb, whose gaps reach 2.2 eV, it fell short of all 14 measured coefficients, typically by a third. Our checks add no k-points between the lines that a note describes, so a value can occasionally be off by several times what they show, above all where many bands cross near an edge, as in a supercell."}, "notes": ["Each mass is that of one parabolic band with as many holes and the same conductivity or Seebeck coefficient.", "While one sign of carrier conducts, the coefficient depends on how the relaxation time changes with energy, and not on its length. The second set of values has scattering in proportion to the density of states, which in doped crystals missed measurements by more, nearly always falling short, and sometimes had the wrong sign.", "The highest power factor is sought among the dopings of 10¹⁷ to 10²¹ per cm³ that give the coefficient the carriers' own sign, and leave the Fermi level within 0.5 eV of the gap.", "Doping only moves the Fermi level in the static crystal's bands, which is crude at 10²¹ per cm³. Phonon drag and polarons are left out, and whether the crystal can be so doped or so heated isn't calculated.", "The remaining notes are on the crystal's structure and ground state.", "The gap in r²SCAN is typically 20 to 30% too narrow, by our tests."], "caution": "Some of these results are doubtful; see the notes after them.", "structure": {"cell": {"a": 3.923, "c": 20.747}, "sites": [["Pb", "2a", 0, 0, 0], ["Pb", "4e", 0, 0, 0.1857], ["Ti", "4e", 0, 0, 0.4034], ["O", "2b", 0, 0, 0.5], ["O", "4e", 0, 0, 0.3096], ["O", "8g", 0, 0.5, 0.0958]], "relaxed_in": "r²SCAN", "starting_structure": "a calculated one from the Alexandria database"}, "values": {"net_doping_per_cm3": [1e+18, 1e+19, 1e+20, 1e+21], "seebeck_coefficient_microvolt_per_K": {"300 K": [538, 340, 151, 30], "600 K": [609, 411, 215, 69], "900 K": [658, 460, 265, 108]}, "seebeck_coefficient_with_scattering_by_density_of_states_microvolt_per_K": {"300 K": [504, 309, 132, -12], "600 K": [581, 383, 189, 6], "900 K": [617, 419, 222, 33]}, "seebeck_coefficient_by_axis_microvolt_per_K": {"a": {"300 K": [541, 344, 153, 28], "600 K": [611, 412, 216, 66], "900 K": [658, 460, 264, 104]}, "c": {"300 K": [481, 283, 95, 88], "600 K": [570, 373, 188, 153], "900 K": [677, 480, 298, 201]}}, "conductivity_over_relaxation_time_1e18_per_ohm_m_s": {"300 K": [0.052, 0.52, 5.0, 34], "600 K": [0.046, 0.46, 4.5, 33], "900 K": [0.041, 0.41, 4.0, 31]}, "conductivity_over_relaxation_time_by_axis_1e18_per_ohm_m_s": {"a": {"300 K": [0.073, 0.73, 7.1, 49], "600 K": [0.066, 0.66, 6.5, 47], "900 K": [0.059, 0.59, 5.7, 44]}, "c": {"300 K": [0.01, 0.097, 0.67, 3.3], "600 K": [0.0059, 0.058, 0.49, 4.0], "900 K": [0.0049, 0.048, 0.46, 4.7]}}, "undoped_seebeck_coefficient_microvolt_per_K": {"900 K": 114}, "undoped_seebeck_coefficient_with_scattering_by_density_of_states_microvolt_per_K": {"900 K": 165}, "undoped_seebeck_coefficient_by_axis_microvolt_per_K": {"a": {"900 K": 90}, "c": {"900 K": 1166}}, "undoped_conductivity_over_relaxation_time_1e18_per_ohm_m_s": {"900 K": 0.00019}, "undoped_conductivity_over_relaxation_time_by_axis_1e18_per_ohm_m_s": {"a": {"900 K": 0.00028}, "c": {"900 K": 1.3e-05}}, "undoped_carriers_of_each_sign_per_cm3": {"900 K": 2600000000000000.0}, "fermi_level_below_the_valence_band_top_eV": {"300 K": [-0.1, -0.04, 0.04, 0.26], "600 K": [-0.25, -0.13, 0.0, 0.24], "900 K": [-0.42, -0.24, -0.06, 0.21]}, "conductivity_mass_in_electron_masses": {"300 K": [0.54, 0.54, 0.57, 0.83], "600 K": [0.61, 0.61, 0.63, 0.86], "900 K": [0.69, 0.69, 0.71, 0.92]}, "seebeck_mass_in_electron_masses": {"300 K": [1.4, 1.4, 1.3, 1.0], "600 K": [1.2, 1.2, 1.2, 1.2], "900 K": [1.2, 1.2, 1.2, 1.3]}, "highest_power_factor_over_relaxation_time_1e10_W_per_m_K2_s": {"300 K": 11, "600 K": 22, "900 K": null}, "doping_at_that_power_factor_per_cm3": {"300 K": 9e+19, "600 K": 2e+20, "900 K": null}, "seebeck_coefficient_at_that_power_factor_microvolt_per_K": {"300 K": 163, "600 K": 169, "900 K": null}, "gap_of_these_bands_eV": 1.8}, "ground_state": {"method": "r²SCAN", "program": "dft", "energy_above_hull_meV_per_atom": 67, "magnetic_order": "none"}, "notes_on_the_results": {"notes": ["The bands have a gap of 1.80 eV, against a gap of 1.82 eV without spin–orbit coupling.", "Within 0.3 eV of their top, the valence bands have maxima at the zone-boundary point k = (0.5, 0, 0.5) (4 valleys) and at a point near k = (0.46, 0, 1) (4 valleys, 0.27 eV lower). Here k is in the reciprocal axes of the conventional cell. Valleys with a barrier of under 15 meV between them count as one. Where two bands cross, the interpolation can make the crossing look like a valley.", "The sums count the calculated bands' states within 1.2 eV of the band edges, with BoltzTraP2's limit on the Fermi function's argument (fd._FD_XMAX) set to 60. For the second set, our script finds the mean squared velocity at each energy in bins of 0.005 meV, on up to eight randomly shifted k-meshes.", "BoltzTraP2 interpolated the bands from 490 k-points that symmetry leaves distinct, and misses further points near the edges by about 1 meV. The crystal's lattice planes lie up to 10.4 Å apart, so each k-point near a band edge was put on a line of 16 across the zone, at right angles to those planes. As a check, the sums were repeated with lines of half as many, and with a Fourier series that is smoother from one line to the next, each time with other random shifts. That changes the given tables of Seebeck coefficients and conductivities by 2% or less, with a coefficient's size taken as at least 86 μV/K and at most 500. Any that it changes by over 5%, or doesn't give, is null, as is an axis's coefficient wherever its conductivity is. So is any mass or power factor that rests on one, or itself changes by over 10%, or whose best doping isn't settled.", "The undoped values hang on the gap, and the coefficient above all on the assumption that electrons and holes have the same relaxation time. At 900 K they hold only for a perfect crystal, since a real one's defects can outnumber so few carriers. At 300 and 600 K so few carriers cross the gap that they aren't given.", "The values without an axis are for grains of all orientations side by side. It can conduct under 5% as well along c as it does at best, so the coefficient there is of little use."]}, "run_times": {"this_property": ["r²SCAN+SOC single point with band energies, 3 runs (12 atoms, 64 k-points): from 10 s (bands at 35 k-points) to 18 s (bands at 94 k-points) on 16 vCPUs (AMD EPYC), summing to 44 s.", "r²SCAN+SOC single point with band energies, 2 runs (12 atoms, 64 k-points, bands at 158 k-points): 63 s to 3.8 min each on 4 vCPUs (Intel Xeon).", "BoltzTraP2, band interpolation and Boltzmann transport, 3 runs (12 atoms, 10 bands): from 27 s to 28 s (both of those: 490 irreducible k-points) on 4 vCPUs (AMD EPYC), summing to 82 s.", "BoltzTraP2, band interpolation and search for valleys (12 atoms, 10 bands, 180 irreducible k-points): 3 s on 4 vCPUs (AMD EPYC).", "Together these used 37 vCPU-minutes."]}}